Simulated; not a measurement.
{"formula": "Sr2SiSe4", "space_group": "P2_1/m", "property": "relaxed structure and formation energy", "method": {"name": "r²SCAN+rVV10", "program": "dft", "known_error": "On compounds with a large volume per atom in our tests, it missed measured formation enthalpies by 0.06 eV per atom and volumes by 1.7% on average. Its competing phases and elements may have used one too. Put on one zero, their energies agreed within 0.13 meV per atom in nine of ten, but about one magnetic run in fifty ended in another state."}, "notes": ["A learned potential took the relaxation's first steps, and DFT finished it. No distortion of lower symmetry was looked for, except any that an order of spins or orbitals brings, so the crystal may be unstable against one.", "The hull is built from a list of measured and predicted phases of these elements, in the same method. Most of those were relaxed by a learned potential and then loosely by DFT, which in a few left the potential's cell as it was.", "A label such as Sr1 counts that element's sites, in the structure's order.", "The formation energy is relative to fcc Sr (ferromagnetic in r²SCAN+rVV10, unlike the real metal; the moments lower that metal by about 8 meV per Sr atom), diamond Si and trigonal Se.", "The gap in r²SCAN+rVV10 is typically 20 to 30% too narrow, by our tests."], "values": {"formation_energy_eV_per_atom": -1.616, "energy_above_hull_meV_per_atom": 0, "cohesive_energy_eV_per_atom": 4.4, "band_gap_eV": 2.65, "gap_is_direct": false, "least_direct_gap_eV": 2.71, "density_g_per_cm3": 4.48, "volume_Å3_per_atom": 27.48, "magnetic_order": "none", "dimensions_of_bonding": 3, "is_polar": false, "nearest_neighbours_Å": {"Si–Se": 2.26, "Sr–Se": 3.08}, "neighbours": {"Sr1": "8 Se (6 at 3.08 to 3.22 and 2 at 3.64 Å) and 2 Si at 3.64 and 3.65 Å [1 more Se at 4.04 Å]", "Sr2": "8 Se at 3.13 to 3.60 Å", "Si": "4 Se (3 at 2.26 and 1 at 2.27 Å) [SiSe₄ tetrahedron, angles 102 to 117°]", "Se1": "1 Si at 2.27 Å and 4 Sr (1 at 3.08, 1 at 3.13 and 2 at 3.60 Å)", "Se2": "1 Si at 2.26 Å and 4 Sr (1 at 3.14, 1 at 3.20 and 2 at 3.64 Å)", "Se3": "1 Si at 2.26 Å and 4 Sr at 3.13 to 3.22 Å"}, "lowest_mixture_of_other_formulas": [{"formula": "SrSe", "space_group": "Fm-3m", "share_of_atoms": 0.571, "formation_energy_eV_per_atom": -2.388, "structure_is_from": "the Materials Project"}, {"formula": "SiSe2", "space_group": "P2_1/c", "share_of_atoms": 0.429, "formation_energy_eV_per_atom": -0.504, "structure_is_by_analogy": true}], "energy_above_that_mixture_meV_per_atom": -35}, "structure": {"cell": {"a": 6.883, "b": 6.933, "c": 8.482, "beta": 108.1}, "sites": [["Sr", "2e", 0.2237, 0.25, 0.0531], ["Sr", "2e", 0.2669, 0.25, 0.5685], ["Si", "2e", 0.7793, 0.25, 0.2009], ["Se", "2e", 0.5873, 0.25, 0.3757], ["Se", "2e", 0.6071, 0.25, 0.9261], ["Se", "4f", 0.003, 0.0035, 0.7389]], "relaxed_in": "r²SCAN+rVV10", "before_relaxation": {"source": "a calculated one from the Alexandria database", "space_group": "P2_1/m", "cell": {"a": 6.989, "b": 7.025, "c": 8.586, "beta": 107.91}, "sites": [["Sr", "2e", 0.2267, 0.25, 0.0538], ["Sr", "2e", 0.2602, 0.25, 0.5658], ["Si", "2e", 0.7764, 0.25, 0.1992], ["Se", "2e", 0.5867, 0.25, 0.3749], ["Se", "2e", 0.6055, 0.25, 0.9261], ["Se", "4f", 0.006, 0.0024, 0.741]]}}, "notes_on_the_results": {"notes": ["Through its 8 Se, Sr1 shares faces with 2 Sr, edges with 6 Sr and 4 Si, and corners with 6 Sr. Through its 8 Se, Sr2 shares faces with 2 Sr, edges with 6 Sr and 3 Si, and corners with 6 Sr and 2 Si. Through its 4 Se, Si shares edges with 7 Sr, and corners with 2 Sr.", "The SiSe₂ in the mixture lies 15 meV per atom below a measured form, which is in space group Ibam (COD 2107125).", "Another structure of this formula, one from our own calculations in space group P2_1, lies 2 meV per atom below the crystal, which counts as a tie, and has nearly the same volume.", "The relaxed crystal is itself among the listed phases, one built by analogy with a form of Ba₂SiSe₄.", "No moments survive from a start with parallel spins.", "The band gap is indirect, from Γ to a point near k = (0.33, 0, 0). The least direct gap lies at Γ. Here k is in the reciprocal axes of the conventional cell."]}, "run_times": {"relaxation_and_ground_state": ["The learned potential PET-MAD, first guess at the structure, which DFT may not use (14 atoms): 11 s on 4 vCPUs (AMD EPYC).", "r²SCAN+rVV10 single point (14 atoms, 24 k-points, spin-polarised): 21 s on 4 vCPUs (AMD EPYC).", "r²SCAN+rVV10 single point (14 atoms, 96 k-points): 13 s on 16 vCPUs (AMD EPYC).", "r²SCAN+rVV10 relaxation (14 atoms, 24 k-points, 6 steps): 10 s on 16 vCPUs (AMD EPYC).", "r²SCAN+rVV10 single point with band energies, 2 runs (14 atoms, 24 k-points): 11 s (bands at 33 k-points) and 14 s (bands at 85 k-points) on 16 vCPUs (AMD EPYC).", "Together these used 15 vCPU-minutes."]}}